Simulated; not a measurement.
{"formula": "Ce3CI5", "space_group": "P-1", "property": "orbital make-up of the electronic states", "method": {"name": "r²SCAN+U (U = 1 eV on Ce), with Löwdin's projections of the states", "program": "dft", "known_error": "We haven't tested it with a U on an f shell, and without a U another choice of orbitals often changes a share by 10 to 60% of itself, and typically moves a centre by 0.1 eV, or by 0.3 for an early metal's d and 0.7 for a metal's p."}, "notes": ["The DFT code projects the states on free atoms' orbitals, made orthogonal by Löwdin's method, and our own script averages over energy, so counts and shares are approximate.", "A shell's centre is the mean energy of the middle 80% of its filled states, over all its element's atoms, and its marks are the means around their 10% and 90% points. Its count includes its share of the bonds, so a formally empty shell has one too.", "Energies are from the valence-band top, and states are counted down to −12 eV, or −17 for Ce 5d, C 2p and I 5p. A shell may have gaps between its marks, so its centre is a mean and needn't be a level. Weight in a distant band can pull a mark far out, and the centre too.", "The U lowers the filled states of the shell that it acts on and raises the empty ones, so these figures depend on its size.", "The shares of the highest filled and the lowest empty state are means over any states that are degenerate with them. Those within 0.3 eV can differ, since a flatter band nearby can outweigh that state.", "The rest of the states lies in shells that aren't named, such as most elements' outer s, or in no orbital, as between the atoms. Most metals' empty p shells aren't projected on, so their neighbours' counts and shares take in part of that weight.", "The d shell of Ce is wide enough to take in part of the neighbours' states, so its weight in the filled states can be too high.", "These states are calculated without spin–orbit coupling, which would split Ce 4f and I 5p.", "The remaining notes are on the crystal's structure and ground state.", "In our tests on UO₂, CeO₂ and CeF₃, the gap in r²SCAN+U was about 1 to 3 eV too narrow (against the measured gaps in Chen and Kaltsoyannis, J. Phys. Chem. C 126, 11426, 2022; Lukens et al., Chemical Science, 2023; and Itoh et al., Journal of Luminescence, 2009).", "r²SCAN+U can choose the wrong magnetic order, or give one to a crystal that really has none."], "caution": "The crystal's structure or ground state is in some doubt; see the notes after the results.", "values": {"filled_shells": {"Ce 5d": {"electrons_per_atom": 2.0, "centre_eV": null, "lower_mark_eV": null, "upper_mark_eV": -0.4}, "Ce 4f": {"electrons_per_atom": 1.2, "centre_eV": -1.42, "lower_mark_eV": -2.5, "upper_mark_eV": -1.3}, "C 2p": {"electrons_per_atom": 3.0, "centre_eV": null, "lower_mark_eV": null, "upper_mark_eV": -1.3}, "I 5p": {"electrons_per_atom": 5.2, "centre_eV": -4.03, "lower_mark_eV": -5.1, "upper_mark_eV": -3.1}}, "shares_within_0.3_eV_of_the_valence_band_top_percent": {"Ce 5d": 87, "Ce 4f": 7, "I 5p": 2, "the rest": 3}, "shares_within_0.3_eV_of_the_conduction_band_bottom_percent": {"Ce 4f": 86, "Ce 5d": 10, "I 5p": 2, "the rest": 2}, "shares_of_the_highest_filled_state_percent": {"Ce 5d": 82, "Ce 4f": 13, "I 5p": 2, "the rest": 3}, "shares_of_the_lowest_empty_state_percent": {"Ce 5d": 51, "Ce 4f": 36, "I 5p": 9, "the rest": 4}}, "structure": {"cell": {"a": 8.004, "b": 9.737, "c": 9.811, "alpha": 107.45, "beta": 97, "gamma": 104.77}, "sites": [["Ce", "2i", 0.0301, 0.2313, 0.424], ["Ce", "2i", 0.1071, 0.5423, 0.2756], ["Ce", "2i", 0.3758, 0.6364, 0.6833], ["C", "2i", 0.0874, 0.5305, 0.5416], ["I", "2i", 0.0891, 0.8744, 0.3164], ["I", "2i", 0.19, 0.2314, 0.1414], ["I", "2i", 0.2575, 0.587, 0.9667], ["I", "2i", 0.3487, 0.9628, 0.7774], ["I", "2i", 0.4558, 0.3075, 0.5925]], "relaxed_in": "r²SCAN+U (U = 1 eV on Ce)", "starting_structure": "a calculated one from the Materials Project"}, "ground_state": {"method": "r²SCAN+U", "program": "dft", "energy_above_hull_meV_per_atom": 0, "magnetic_order": "antiferromagnetic", "kind_of_order_is_decided_in_this_method": false}, "notes_on_the_results": {"notes": ["Part of Ce 5d lies far down, among the s bands, which pull its lower mark down to −9.6 eV, and can pull its centre too, which comes out at −3.41 eV, so neither is given as a value.", "Part of C 2p lies far down, among the s bands, which pull its lower mark down to −8.4 eV, and can pull its centre too, which comes out at −3.88 eV, so neither is given as a value.", "The remaining notes are on the crystal's structure and ground state.", "One compound that might be among its lowest competing phases, Ce₁₀C₄I₁₅ (structure by analogy, space group P-1, with 29 atoms in its primitive cell), went uncalculated, so the energy above the hull may be too low.", "The magnetic order is undecided, since the lowest states are too close to rank with confidence.", "The gap depends on the order: in r²SCAN+U and on the same k-points, another state, with a net moment of 1.0 μB per formula unit, has a gap that is 0.08 eV narrower.", "The electrons with a U may settle in several states, and this is the lowest that a search found in this cell."]}, "run_times": {"this_property": ["r²SCAN+U single point with density of states (18 atoms, 4×4×4 k-mesh, 336-point k-mesh for the density of states, spin-polarised): 15 min on 16 vCPUs (AMD EPYC)."]}}